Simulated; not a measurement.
{"formula": "La3Zn2Ge2", "space_group": "Immm", "property": "Bader charges", "method": {"name": "r²SCAN, with Bader's analysis of the density", "program": "our DFT code", "known_error": "In our tests on over 100 crystals, our DFT code's and VASP's mean charges of an element differed by 0.01 e in the median, and by about 0.3 e at most, in perchlorates, where our DFT code's match a calculation with all the electrons."}, "notes": ["Sites are numbered by element in the order of the structure's list, and are given only where an element's atoms differ by 0.05 e or more.", "A Bader charge is not an oxidation state: in a salt it's usually smaller, and in an alloy it also counts how the atoms share the space.", "Our own script averages the atoms' charges, and gives any maximum of the density on a bond between two like atoms of a non-metal or metalloid to those atoms.", "Electrons between the atoms, as in an electride, count as an atom's unless the density has a maximum there."], "caution": "The crystal's structure or ground state is in some doubt; see the notes after the results.", "structure": {"cell": {"a": 4.229, "b": 4.463, "c": 18.922}, "sites": [["La", "2a", 0, 0, 0], ["La", "4j", 0.5, 0, 0.1861], ["Zn", "4i", 0, 0, 0.4357], ["Ge", "4j", 0.5, 0, 0.3601]], "relaxed_in": "r²SCAN", "starting_structure": "a calculated one from the Alexandria database"}, "values": {"mean_charges_e": {"La": 1.33, "Zn": -0.5, "Ge": -1.5}, "charges_of_unlike_sites_e": {"La1": 1.44, "La2": 1.28}, "mean_basin_volumes_Å3": {"La": 25.6, "Zn": 20.5, "Ge": 30.4}}, "ground_state": {"method": "r²SCAN", "program": "our DFT code", "energy_above_hull_meV_per_atom": 8, "magnetic_order": "antiferromagnetic"}, "notes_on_the_results": {"notes": ["The remaining notes are on the crystal's structure and ground state.", "Only some starts reach its moments, and DFT often gives such a metal moments that the real one lacks, so this one's may not be real."]}, "run_times": {"this_property": ["Our DFT code, r²SCAN single point with Bader charges (14 atoms, 256 k-points, spin-polarised): 42 s on 16 vCPUs (AMD EPYC)."]}}